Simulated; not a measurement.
{"formula": "TiSn9O20", "space_group": "C2/m", "property": "effective masses", "method": {"name": "r²SCAN without spin–orbit coupling or phonons, as the bare bands' conductivity masses, averaged over each edge's carriers at 300 K", "program": "The DFT code and BoltzTraP2 26.3.1", "known_error": "In our tests against HSE06 with spin–orbit coupling, r²SCAN's mean masses were 8% off for the electrons of 12 semiconductors and 13% off for the holes of nine, which were mostly too light."}, "notes": ["A carrier's mass is the harmonic mean over directions.", "The distance to the next band is the least at one k-point, among the states within 0.1 eV of the edge.", "The calculated cell is nearly 5 copies of a smaller one. That folds the bands, so the next band can be the same one, brought from another wavevector.", "The remaining notes are on the crystal's structure and ground state.", "The gap in r²SCAN is typically 20 to 30% too narrow, by our tests."], "structure": {"cell": {"a": 14.379, "b": 6.705, "c": 7.425, "beta": 92.48}, "sites": [["Ti", "2a", 0, 0, 0], ["Sn", "2c", 0, 0, 0.5], ["Sn", "4i", 0.1976, 0, 0.1988], ["Sn", "4i", 0.1994, 0, 0.7015], ["Sn", "4i", 0.3992, 0, 0.4013], ["Sn", "4i", 0.4012, 0, 0.9022], ["O", "4g", 0, 0.2987, 0], ["O", "4i", 0.0565, 0, 0.2469], ["O", "4i", 0.1329, 0, 0.9428], ["O", "4i", 0.2599, 0, 0.4554], ["O", "4i", 0.338, 0, 0.1451], ["O", "4i", 0.4618, 0, 0.6567], ["O", "8j", 0.1009, 0.1946, 0.5952], ["O", "8j", 0.1999, 0.3056, 0.1976]], "relaxed_in": "r²SCAN", "starting_structure": "a calculated one from the Materials Project"}, "values": {"electron_mass_mₑ": 0.27, "electron_masses_by_direction_mₑ": {"along [101]": 0.24, "along b": 0.28, "at 25° from c": 0.3}, "electron_density_of_states_mass_mₑ": 0.27, "effective_density_of_conduction_states_at_300_K_per_cm3": 3.5e+18, "distance_to_the_next_conduction_band_eV": 0.61, "hole_mass_mₑ": 1.6, "hole_masses_by_direction_mₑ": {"at 24° from c": 1.5, "along b": 1.5, "at 2° from [101]": 2.0}, "hole_density_of_states_mass_mₑ": 1.6, "effective_density_of_valence_states_at_300_K_per_cm3": 4.9e+19, "distance_to_the_next_valence_band_eV": 0.4}, "ground_state": {"method": "r²SCAN", "program": "dft", "energy_above_hull_meV_per_atom": 11, "magnetic_order": "none"}, "run_times": {"this_property": ["r²SCAN single point with band energies, 6 runs (30 atoms, 36 k-points): from 12 s (bands at 46 k-points) to 38 s (bands at 320 k-points) on 16 vCPUs (AMD EPYC), summing to 2.3 min.", "BoltzTraP2, band interpolation and Boltzmann transport (30 atoms, 3 bands, 441 irreducible k-points): 16 s on 4 vCPUs (AMD EPYC).", "Together these used 38 vCPU-minutes."]}}